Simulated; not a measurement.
{"formula": "BaSe3", "space_group": "P-42_1m", "property": "point defect", "of": {"defect": "interstitial H"}, "method": {"name": "HSE06 supercell at one k-point, with the atoms held where r²SCAN+rVV10 left them after a search in PBEsol, and corrected for its size", "program": "VASP 6.6.1, with our DFT code for the band gap and the permittivities, and pydefect 0.10.1 for the correction", "known_error": "This sort of defect wasn't checked systematically, but donors' levels deeper than 0.1 eV were 0.3 eV from measured ones on average, and anion vacancies' 0.5 eV."}, "notes": ["Charges from +1 to −1 were calculated, in a supercell of 48 atoms whose images lie 10.3 Å apart. There, at one mean-value k-point, away from Γ, VASP relaxed twelve defect structures with PBEsol, and then, with r²SCAN+rVV10, the best at each charge that the defect held. A relaxation stops, often at its first step in the second functional, once it is predicted to gain under 4 meV more in the first or 8 meV in the second, and that gain is counted. One that runs out of steps may have up to 50 meV left. The size correction (after Kumagai and Oba) uses a static permittivity of 12.3 to 13.9 by axis.", "Only its likeliest places were calculated, so a lower one may have been missed. Only the nearest neighbours are listed, so longer bonds may be left out.", "The remaining notes are on the crystal's structure and ground state.", "The gap in r²SCAN+rVV10 is typically 20 to 30% too narrow, by our tests."], "caution": "The crystal's structure or ground state is in some doubt; see the notes after the results.", "values": {"host_band_gap_eV": 1.91, "stable_charges": [1, -1], "further_charges_may_be_stable": true, "transition_levels": [{"charges": "+1/-1", "above_valence_band_eV": 1.06, "below_conduction_band_eV": 0.86}]}, "structure": {"cell": {"a": 7.297, "c": 4.233}, "sites": [["Ba", "2a", 0, 0, 0], ["Se", "2c", 0, 0.5, 0.1713], ["Se", "4e", 0.1917, 0.6917, 0.4848]], "relaxed_in": "r²SCAN+rVV10", "starting_structure": "a measured one from the Crystallography Open Database"}, "ground_state": {"method": "r²SCAN+rVV10", "program": "our DFT code", "energy_above_hull_meV_per_atom": 0, "magnetic_order": "none"}, "notes_on_the_results": {"notes": ["VASP then ran HSE06 on three of the defect's structures and on the perfect cell, with the atoms held. Those are the states that were stable in r²SCAN or might become so, and the hybrid hasn't tested any other charge. The valence-band top is the perfect cell's highest level, moved by r²SCAN's step from its k-point to the true top, and the gap of 1.9 eV is HSE06's by our DFT code.", "As the Fermi level rises through the gap, the defect's charge goes from +1 to −1. (+1/−1) lies 1.06 eV above the valence-band top and 0.86 eV below the conduction-band bottom. It takes more than one electron at once, but there the charge 0 lies 0.06 eV higher, so near that a negative U isn't shown.", "Counting from the valence-band top, the study from r²SCAN+rVV10's energies, in the same gap, has (+1/−1) at 1.01 eV.", "At a charge of +1, it has 1 Se at 1.47 Å. At a charge of −1, it has 1 Se at 1.54 Å.", "The remaining notes are on the crystal's structure and ground state.", "Learned potentials relaxed some other structures of this formula and put them higher, and DFT didn't calculate them, so one may still be lower."]}, "run_times": {"this_property": ["Our DFT code, r²SCAN single point, 2 runs (8 atoms): 6 s (48 k-points) and 14 s (160 k-points) on 4 vCPUs (Intel Xeon 6975P-C).", "Our DFT code, r²SCAN single point with band energies, 5 runs (8 atoms): from 6 s (48 k-points, bands at 6 k-points) to 34 s (48 k-points, bands at 47 k-points) on 4 vCPUs, summing to 68 s.", "Our DFT code, HSE06 single point with band energies (8 atoms, 64 k-points, bands at 1 k-point): 53 s on 16 vCPUs (AMD EPYC).", "Our DFT code, r²SCAN DFPT Γ-point phonons, permittivity and Born charges with their ground state (8 atoms, 90 k-points, further k-points of its own for the field's response): 52 s on 16 vCPUs (AMD EPYC).", "pydefect, finite-size charge corrections, 14 runs: 2 to 3 s each on 4 vCPUs (AMD EPYC), summing to 39 s.", "Its runs, timed or not, include those on the perfect crystal, and the semilocal search for the defect's structures."]}}